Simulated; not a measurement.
{"material": "amorphous Hf₀.₆Ca₀.₄O₁.₃₇N₀.₁₅ on 4H-SiC", "family": "amorphous insulators on GaN and silicon carbide", "design": {"channel": "4H-SiC", "host": "Hf", "guest": "Ca", "share": 0.4, "nitrogen": 0.1}, "what": "one periodic stack of amorphous Hf₀.₆Ca₀.₄O₁.₃₇N₀.₁₅ and 4H-SiC(0001), with two interfaces", "formula": "Ca16Hf24C120H24N8O64Si120", "method": "Quenched from the melt with the learned potential PET-MAD, and partly relaxed in r²SCAN with the channel's inner planes held. The barriers use this stack's line-up, HSE06 edges for the channel, and dielectric-dependent PBE0 edges for the vibrating glass. The channel is two mirrored halves, whose backs are capped with hydrogen and face each other across a gap.", "check_against_measurements": {"summary": "Barriers for holes were compared with 18 photoemission values from three groups, mostly of simple oxides on GaN. A change of insulator within one group's values was 0.63 eV off, against 1.03 eV for predicting no change, but among the metal oxides alone it was hardly better than predicting no change. Barriers for electrons failed the same check (1.6 eV off, no better than no change), and oxynitrides, the interface's own dipole and the other properties are unchecked.", "properties": {"barrier for holes": {"bar": "missed, with an error in a change of 0.63 eV, where 0.5 was allowed and predicting no change gives 1.03", "least_change_taken_as_resolved": "0.65 eV"}}, "failed": {"barrier for electrons": "an error in a change of 1.63 eV, against a bar of 0.50 and 1.60 for predicting no change"}}, "known_limit": "Against 12 measured cases on GaN and SiC, ten of this method's conduction edges were within about 0.8 eV, as often high as low. MgO's was about 3 eV too low, and that of an oxide of Al and Ti 1.5 eV too high. So a change in the barrier for electrons between insulators was no better than predicting none.", "caveats": ["By our own rule, a cell is partly crystallised if its cations' strongest Bragg peak is over half a perfect crystal's. Glassy ones have 0.15 to 0.4 of it, and some lie between.", "The hybrid's gaps of these glasses can miss those of real films by about 2 eV either way. Silica's is 9.9 eV against a measured 8.9 (Afanas'ev and Stesmans, 2000), and MgO's barriers on GaN are 2.3 eV for holes and 0.1 for electrons, against a measured 1.2 and 2.8 (Supardan and colleagues, 2019)."], "against_photoemission": "This very pair wasn't compared. In the check's HfO₂ on 4H-SiC, the insulator's conduction edge over the channel's valence edge is 0.23 eV above one group's measured value, and the barrier for holes is 0.57 eV above one group's measured value. Nitrogen moves the valence edge, and this design may miss by another amount.", "quench_ps": 13.8, "partly_crystallised": false, "strongest_bragg_peak_of_the_cations": 0.367, "barriers_ev": {"electrons": 0.15, "holes": 1.949}, "r2scan_gap_at_one_k_point_ev": 1.988, "largest_force_left_ev_angstrom": 0.071, "structure_from_learned_potential": {"lattice_angstrom": [[9.228, 5.328, 0.0], [-9.228, 5.328, 0.0], [0.0, 0.0, 47.232]], "sites_fractional": [["Si", 0.0008, 0.5052, 0.5782], ["Si", 0.1663, 0.839, 0.581], ["Si", 0.9984, 0.007, 0.5817], ["Si", 0.1649, 0.3368, 0.5793], ["Si", 0.3358, 0.6759, 0.5801], ["Si", 0.3364, 0.1737, 0.5813], ["Si", 0.499, 0.5043, 0.5815], ["Si", 0.6685, 0.8365, 0.5813], ["Si", 0.4987, 0.0043, 0.5802], ["Si", 0.6712, 0.3424, 0.5805], ["Si", 0.8354, 0.6707, 0.5819], ["Si", 0.83, 0.1702, 0.5803], ["C", 0.1682, 0.673, 0.5665], ["C", 0.3329, 0.0053, 0.5673], ["C", 0.1674, 0.1707, 0.5678], ["C", 0.3325, 0.5045, 0.5674], ["C", 0.5032, 0.8392, 0.5671], ["C", 0.5017, 0.3394, 0.5675], ["C", 0.667, 0.6689, 0.568], ["C", 0.8324, 0.0039, 0.5674], ["C", 0.6654, 0.1713, 0.5673], ["C", 0.8354, 0.5064, 0.5663], ["C", 0.9997, 0.8398, 0.5682], ["C", 0.9987, 0.3354, 0.5665], ["Si", 0.1671, 0.6682, 0.5268], ["Si", 0.3331, 0.001, 0.5272], ["Si", 0.1667, 0.1669, 0.5273], ["Si", 0.3333, 0.5007, 0.5271], ["Si", 0.5008, 0.8344, 0.5271], ["Si", 0.5003, 0.3345, 0.5273], ["Si", 0.6667, 0.6667, 0.5276], ["Si", 0.8329, 0.0002, 0.5273], ["Si", 0.6662, 0.1672, 0.5271], ["Si", 0.8334, 0.5013, 0.5268], ["Si", 0.9998, 0.8345, 0.5276], ["Si", 0.9996, 0.3333, 0.5266], ["C", 0.1667, 0.5, 0.5137], ["C", 0.3333, 0.8333, 0.5137], ["C", 0.1667, 1.0, 0.5137], ["C", 0.3333, 0.3333, 0.5137], ["C", 0.5, 0.6667, 0.5137], ["C", 0.5, 0.1667, 0.5137], ["C", 0.6667, 0.5, 0.5137], ["C", 0.8333, 0.8333, 0.5137], ["C", 0.6667, 1.0, 0.5137], ["C", 0.8333, 0.3333, 0.5137], ["C", 0.0, 0.6667, 0.5137], ["C", 0.0, 0.1667, 0.5137], ["Si", 0.1667, 0.5, 0.4736], ["Si", 0.3333, 0.8333, 0.4736], ["Si", 0.1667, 1.0, 0.4736], ["Si", 0.3333, 0.3333, 0.4736], ["Si", 0.5, 0.6667, 0.4736], ["Si", 0.5, 0.1667, 0.4736], ["Si", 0.6667, 0.5, 0.4736], ["Si", 0.8333, 0.8333, 0.4736], ["Si", 0.6667, 1.0, 0.4736], ["Si", 0.8333, 0.3333, 0.4736], ["Si", 0.0, 0.6667, 0.4736], ["Si", 0.0, 0.1667, 0.4736], ["C", 0.1667, 0.6667, 0.4602], ["C", 0.3333, 0.0, 0.4602], ["C", 0.1667, 0.1667, 0.4602], ["C", 0.3333, 0.5, 0.4602], ["C", 0.5, 0.8333, 0.4602], ["C", 0.5, 0.3333, 0.4602], ["C", 0.6667, 0.6667, 0.4602], ["C", 0.8333, 0.0, 0.4602], ["C", 0.6667, 0.1667, 0.4602], ["C", 0.8333, 0.5, 0.4602], ["C", 0.0, 0.8333, 0.4602], ["C", 0.0, 0.3333, 0.4602], ["Si", 0.1667, 0.6667, 0.4203], ["Si", 0.3333, 0.0, 0.4203], ["Si", 0.1667, 0.1667, 0.4203], ["Si", 0.3333, 0.5, 0.4203], ["Si", 0.5, 0.8333, 0.4203], ["Si", 0.5, 0.3333, 0.4203], ["Si", 0.6667, 0.6667, 0.4203], ["Si", 0.8333, 0.0, 0.4203], ["Si", 0.6667, 0.1667, 0.4203], ["Si", 0.8333, 0.5, 0.4203], ["Si", 0.0, 0.8333, 0.4203], ["Si", 0.0, 0.3333, 0.4203], ["C", 1.0, 0.5, 0.4071], ["C", 0.1667, 0.8333, 0.4071], ["C", 0.0, 0.0, 0.4071], ["C", 0.1667, 0.3333, 0.4071], ["C", 0.3333, 0.6667, 0.4071], ["C", 0.3333, 0.1667, 0.4071], ["C", 0.5, 0.5, 0.4071], ["C", 0.6667, 0.8333, 0.4071], ["C", 0.5, 1.0, 0.4071], ["C", 0.6667, 0.3333, 0.4071], ["C", 0.8333, 0.6667, 0.4071], ["C", 0.8333, 0.1667, 0.4071], ["Si", 1.0, 0.5, 0.367], ["Si", 0.1667, 0.8333, 0.367], ["Si", 0.0, 0.0, 0.367], ["Si", 0.1667, 0.3333, 0.367], ["Si", 0.3333, 0.6667, 0.367], ["Si", 0.3333, 0.1667, 0.367], ["Si", 0.5, 0.5, 0.367], ["Si", 0.6667, 0.8333, 0.367], ["Si", 0.5, 1.0, 0.367], ["Si", 0.6667, 0.3333, 0.367], ["Si", 0.8333, 0.6667, 0.367], ["Si", 0.8333, 0.1667, 0.367], ["C", 0.1667, 0.6667, 0.3536], ["C", 0.3333, 0.0, 0.3536], ["C", 0.1667, 0.1667, 0.3536], ["C", 0.3333, 0.5, 0.3536], ["C", 0.5, 0.8333, 0.3536], ["C", 0.5, 0.3333, 0.3536], ["C", 0.6667, 0.6667, 0.3536], ["C", 0.8333, 0.0, 0.3536], ["C", 0.6667, 0.1667, 0.3536], ["C", 0.8333, 0.5, 0.3536], ["C", 0.0, 0.8333, 0.3536], ["C", 0.0, 0.3333, 0.3536], ["H", 0.1667, 0.6667, 0.331], ["H", 0.3333, 0.0, 0.331], ["H", 0.1667, 0.1667, 0.331], ["H", 0.3333, 0.5, 0.331], ["H", 0.5, 0.8333, 0.331], ["H", 0.5, 0.3333, 0.331], ["H", 0.6667, 0.6667, 0.331], ["H", 0.8333, 0.0, 0.331], ["H", 0.6667, 0.1667, 0.331], ["H", 0.8333, 0.5, 0.331], ["H", 0.0, 0.8333, 0.331], ["H", 0.0, 0.3333, 0.331], ["Si", 0.9992, 0.4963, 0.0021], ["Si", 0.1655, 0.8305, 0.9996], ["Si", 0.9978, 0.9992, 0.9987], ["Si", 0.1675, 0.3326, 0.9988], ["Si", 0.3316, 0.6644, 0.9998], ["Si", 0.3311, 0.1659, 0.9998], ["Si", 0.4984, 0.5017, 0.0007], ["Si", 0.6642, 0.8384, 0.0002], ["Si", 0.4977, 0.0014, 0.0007], ["Si", 0.6645, 0.3351, 0.9999], ["Si", 0.8263, 0.6659, 0.9989], ["Si", 0.8319, 0.1679, 0.9998], ["C", 0.1652, 0.6656, 0.0133], ["C", 0.3298, 0.9982, 0.013], ["C", 0.1648, 0.1653, 0.0128], ["C", 0.3307, 0.4992, 0.0135], ["C", 0.4962, 0.8336, 0.0133], ["C", 0.4983, 0.333, 0.0132], ["C", 0.6645, 0.6703, 0.0135], ["C", 0.833, 0.0022, 0.0129], ["C", 0.6657, 0.168, 0.0131], ["C", 0.8322, 0.5009, 0.013], ["C", 0.9987, 0.8318, 0.0119], ["C", 0.9993, 0.3304, 0.0135], ["Si", 0.1666, 0.6668, 0.0535], ["Si", 0.3323, 0.9995, 0.0533], ["Si", 0.1663, 0.1665, 0.0529], ["Si", 0.3327, 0.4998, 0.0532], ["Si", 0.4993, 0.833, 0.0533], ["Si", 0.4996, 0.3331, 0.0532], ["Si", 0.6665, 0.6677, 0.0533], ["Si", 0.8336, 0.0006, 0.0531], ["Si", 0.6667, 0.167, 0.0533], ["Si", 0.8329, 0.5003, 0.0532], ["Si", 0.9999, 0.8332, 0.0527], ["Si", 1.0, 0.3323, 0.0534], ["C", 0.1667, 0.5, 0.0665], ["C", 0.3333, 0.8333, 0.0665], ["C", 0.1667, 1.0, 0.0665], ["C", 0.3333, 0.3333, 0.0665], ["C", 0.5, 0.6667, 0.0665], ["C", 0.5, 0.1667, 0.0665], ["C", 0.6667, 0.5, 0.0665], ["C", 0.8333, 0.8333, 0.0665], ["C", 0.6667, 1.0, 0.0665], ["C", 0.8333, 0.3333, 0.0665], ["C", 0.0, 0.6667, 0.0665], ["C", 0.0, 0.1667, 0.0665], ["Si", 0.1667, 0.5, 0.1066], ["Si", 0.3333, 0.8333, 0.1066], ["Si", 0.1667, 1.0, 0.1066], ["Si", 0.3333, 0.3333, 0.1066], ["Si", 0.5, 0.6667, 0.1066], ["Si", 0.5, 0.1667, 0.1066], ["Si", 0.6667, 0.5, 0.1066], ["Si", 0.8333, 0.8333, 0.1066], ["Si", 0.6667, 1.0, 0.1066], ["Si", 0.8333, 0.3333, 0.1066], ["Si", 0.0, 0.6667, 0.1066], ["Si", 0.0, 0.1667, 0.1066], ["C", 0.1667, 0.6667, 0.12], ["C", 0.3333, 0.0, 0.12], ["C", 0.1667, 0.1667, 0.12], ["C", 0.3333, 0.5, 0.12], ["C", 0.5, 0.8333, 0.12], ["C", 0.5, 0.3333, 0.12], ["C", 0.6667, 0.6667, 0.12], ["C", 0.8333, 0.0, 0.12], ["C", 0.6667, 0.1667, 0.12], ["C", 0.8333, 0.5, 0.12], ["C", 0.0, 0.8333, 0.12], ["C", 0.0, 0.3333, 0.12], ["Si", 0.1667, 0.6667, 0.1599], ["Si", 0.3333, 0.0, 0.1599], ["Si", 0.1667, 0.1667, 0.1599], ["Si", 0.3333, 0.5, 0.1599], ["Si", 0.5, 0.8333, 0.1599], ["Si", 0.5, 0.3333, 0.1599], ["Si", 0.6667, 0.6667, 0.1599], ["Si", 0.8333, 0.0, 0.1599], ["Si", 0.6667, 0.1667, 0.1599], ["Si", 0.8333, 0.5, 0.1599], ["Si", 0.0, 0.8333, 0.1599], ["Si", 0.0, 0.3333, 0.1599], ["C", 1.0, 0.5, 0.1731], ["C", 0.1667, 0.8333, 0.1731], ["C", 0.0, 0.0, 0.1731], ["C", 0.1667, 0.3333, 0.1731], ["C", 0.3333, 0.6667, 0.1731], ["C", 0.3333, 0.1667, 0.1731], ["C", 0.5, 0.5, 0.1731], ["C", 0.6667, 0.8333, 0.1731], ["C", 0.5, 1.0, 0.1731], ["C", 0.6667, 0.3333, 0.1731], ["C", 0.8333, 0.6667, 0.1731], ["C", 0.8333, 0.1667, 0.1731], ["Si", 1.0, 0.5, 0.2132], ["Si", 0.1667, 0.8333, 0.2132], ["Si", 0.0, 0.0, 0.2132], ["Si", 0.1667, 0.3333, 0.2132], ["Si", 0.3333, 0.6667, 0.2132], ["Si", 0.3333, 0.1667, 0.2132], ["Si", 0.5, 0.5, 0.2132], ["Si", 0.6667, 0.8333, 0.2132], ["Si", 0.5, 1.0, 0.2132], ["Si", 0.6667, 0.3333, 0.2132], ["Si", 0.8333, 0.6667, 0.2132], ["Si", 0.8333, 0.1667, 0.2132], ["C", 0.1667, 0.6667, 0.2266], ["C", 0.3333, 0.0, 0.2266], ["C", 0.1667, 0.1667, 0.2266], ["C", 0.3333, 0.5, 0.2266], ["C", 0.5, 0.8333, 0.2266], ["C", 0.5, 0.3333, 0.2266], ["C", 0.6667, 0.6667, 0.2266], ["C", 0.8333, 0.0, 0.2266], ["C", 0.6667, 0.1667, 0.2266], ["C", 0.8333, 0.5, 0.2266], ["C", 0.0, 0.8333, 0.2266], ["C", 0.0, 0.3333, 0.2266], ["H", 0.1667, 0.6667, 0.2492], ["H", 0.3333, 0.0, 0.2492], ["H", 0.1667, 0.1667, 0.2492], ["H", 0.3333, 0.5, 0.2492], ["H", 0.5, 0.8333, 0.2492], ["H", 0.5, 0.3333, 0.2492], ["H", 0.6667, 0.6667, 0.2492], ["H", 0.8333, 0.0, 0.2492], ["H", 0.6667, 0.1667, 0.2492], ["H", 0.8333, 0.5, 0.2492], ["H", 0.0, 0.8333, 0.2492], ["H", 0.0, 0.3333, 0.2492], ["O", 0.047, 0.3884, 0.8639], ["O", 0.572, 0.9506, 0.8598], ["O", 0.1716, 0.6698, 0.6659], ["Hf", 0.1594, 0.6447, 0.9395], ["O", 0.6492, 0.93, 0.7468], ["O", 0.0408, 0.3007, 0.7736], ["O", 0.6753, 0.3436, 0.965], ["Hf", 0.3286, 0.8587, 0.6425], ["N", 0.4654, 0.3255, 0.6733], ["O", 0.6646, 0.8659, 0.9099], ["N", 0.4401, 0.2011, 0.9058], ["O", 0.5616, 0.6031, 0.729], ["Hf", 0.1771, 0.4804, 0.6997], ["O", 0.7553, 0.1933, 0.9129], ["O", 0.1716, 0.8214, 0.9629], ["O", 0.8706, 0.0346, 0.6754], ["O", 0.8436, 0.6711, 0.6163], ["N", 0.3415, 0.6875, 0.6165], ["O", 0.4814, 0.5043, 0.6166], ["Hf", 0.2583, 0.1303, 0.8823], ["O", 0.9901, 0.9935, 0.9642], ["Hf", 0.5305, 0.1115, 0.8756], ["Ca", 0.4116, 0.5541, 0.8129], ["O", 0.8322, 0.1745, 0.6151], ["O", 0.9638, 0.0502, 0.7436], ["Hf", 0.2879, 0.0004, 0.7608], ["Ca", 0.1777, 0.7993, 0.7052], ["O", 0.1861, 0.2694, 0.9006], ["O", 0.3113, 0.3549, 0.8463], ["Ca", 0.357, 0.219, 0.8165], ["Ca", 0.6556, 0.008, 0.6992], ["O", 0.2366, 0.6377, 0.9014], ["Hf", 0.6469, 0.2217, 0.8014], ["O", 0.3174, 0.6594, 0.9652], ["Ca", 0.5469, 0.192, 0.6432], ["O", 0.809, 0.6641, 0.9649], ["Hf", 0.5109, 0.695, 0.6441], ["O", 0.6047, 0.6666, 0.7818], ["Ca", 0.0134, 0.166, 0.936], ["O", 0.1288, 0.8031, 0.7561], ["O", 0.3072, 0.6392, 0.7276], ["Hf", 0.5979, 0.4875, 0.7639], ["Hf", 0.8355, 0.1366, 0.7605], ["O", 0.4984, 0.0108, 0.9658], ["Hf", 0.7904, 0.3758, 0.7223], ["O", 0.1614, 0.3075, 0.718], ["Hf", 0.9701, 0.1731, 0.643], ["O", 0.0161, 0.5075, 0.7194], ["O", 0.3476, 0.1924, 0.6161], ["Hf", 0.0459, 0.0792, 0.7021], ["O", 0.2461, 0.1193, 0.7286], ["O", 0.0061, 0.4829, 0.9667], ["O", 0.191, 0.0929, 0.7835], ["Ca", 0.9107, 0.7994, 0.7457], ["O", 0.157, 0.3361, 0.6156], ["O", 0.7569, 0.2888, 0.7649], ["O", 0.1697, 0.328, 0.9644], ["Hf", 0.3333, 0.3326, 0.6446], ["Ca", 0.125, 0.5803, 0.7626], ["Ca", 0.0375, 0.5817, 0.8749], ["O", 0.4026, 0.9906, 0.7284], ["O", 0.3616, 0.7058, 0.7857], ["Ca", 0.9794, 0.8134, 0.937], ["O", 0.635, 0.2072, 0.6919], ["O", 0.4955, 0.8491, 0.6649], ["O", 0.7601, 0.112, 0.803], ["O", 0.5881, 0.3753, 0.7994], ["Hf", 0.3442, 0.0289, 0.934], ["O", 0.3328, 0.1602, 0.9651], ["Hf", 0.1795, 0.2437, 0.7587], ["O", 0.6855, 0.3554, 0.6146], ["Ca", 0.4166, 0.8719, 0.8226], ["O", 0.3374, 0.0013, 0.6719], ["O", 0.6824, 0.247, 0.8452], ["O", 0.9903, 0.0241, 0.6165], ["Hf", 0.6407, 0.0011, 0.9366], ["Ca", 0.854, 0.5082, 0.644], ["Hf", 0.17, 0.5226, 0.6374], ["O", 0.6593, 0.6816, 0.6688], ["O", 0.4419, 0.5724, 0.9014], ["Ca", 0.8428, 0.1745, 0.8486], ["O", 0.0055, 0.8784, 0.7003], ["Ca", 0.8729, 0.8352, 0.648], ["O", 0.5594, 0.3441, 0.7296], ["Hf", 0.2529, 0.4494, 0.8752], ["O", 0.1741, 0.8413, 0.6155], ["N", 0.354, 0.0591, 0.8529], ["Hf", 0.8292, 0.3703, 0.9391], ["Hf", 0.4971, 0.7268, 0.7529], ["O", 0.8379, 0.2101, 0.722], ["O", 0.7825, 0.5111, 0.6904], ["O", 0.3643, 0.3963, 0.775], ["Hf", 0.4669, 0.7765, 0.8883], ["O", 0.0071, 0.5037, 0.6128], ["N", 0.4532, 0.938, 0.912], ["Hf", 0.4334, 0.1623, 0.7029], ["O", 0.8006, 0.5589, 0.7509], ["O", 0.4454, 0.0602, 0.792], ["Ca", 0.6271, 0.6736, 0.9375], ["O", 0.0186, 0.3615, 0.665], ["O", 0.3598, 0.658, 0.8516], ["Ca", 0.3631, 0.3513, 0.9356], ["O", 0.1483, 0.1795, 0.6648], ["N", 0.3248, 0.5109, 0.6651], ["O", 0.6583, 0.8589, 0.9657], ["N", 0.164, 0.9675, 0.9095], ["O", 0.4865, 0.0016, 0.6151], ["N", 0.9533, 0.5616, 0.9189], ["Hf", 0.5993, 0.5126, 0.6942], ["O", 0.6703, 0.827, 0.6161], ["O", 0.4975, 0.5044, 0.9668], ["O", 0.8269, 0.1747, 0.9639]]}, "structure_after_r2scan": {"lattice_angstrom": [[9.228, 5.328, 0.0], [-9.228, 5.328, 0.0], [0.0, 0.0, 47.232]], "sites_fractional": [["Si", 0.0015, 0.5011, 0.5783], ["Si", 0.1668, 0.8353, 0.5806], ["Si", 0.9989, 0.0027, 0.581], ["Si", 0.1653, 0.3322, 0.5793], ["Si", 0.3357, 0.6706, 0.58], ["Si", 0.3373, 0.1692, 0.5808], ["Si", 0.4989, 0.4996, 0.5812], ["Si", 0.6685, 0.8322, 0.5811], ["Si", 0.4991, 0.0001, 0.5798], ["Si", 0.6713, 0.3389, 0.5804], ["Si", 0.836, 0.6671, 0.5812], ["Si", 0.8305, 0.1666, 0.5804], ["C", 0.1683, 0.6693, 0.5666], ["C", 0.3335, 0.0017, 0.567], ["C", 0.1681, 0.1671, 0.5677], ["C", 0.3326, 0.5004, 0.5674], ["C", 0.5033, 0.8353, 0.5671], ["C", 0.5021, 0.3359, 0.5674], ["C", 0.6669, 0.6653, 0.5678], ["C", 0.8324, 0.0005, 0.5674], ["C", 0.666, 0.1682, 0.5674], ["C", 0.8361, 0.5027, 0.5664], ["C", 0.0004, 0.8364, 0.5679], ["C", 0.9991, 0.3318, 0.5666], ["Si", 0.1672, 0.6674, 0.5268], ["Si", 0.3332, 0.0004, 0.5271], ["Si", 0.1669, 0.1663, 0.5272], ["Si", 0.3332, 0.4999, 0.5271], ["Si", 0.5008, 0.8336, 0.5271], ["Si", 0.5005, 0.3339, 0.5273], ["Si", 0.6666, 0.666, 0.5275], ["Si", 0.8328, 0.9996, 0.5273], ["Si", 0.6664, 0.1667, 0.5272], ["Si", 0.8336, 0.5006, 0.5268], ["Si", 1.0, 0.8339, 0.5274], ["Si", 0.9997, 0.3326, 0.5267], ["C", 0.1667, 0.5, 0.5137], ["C", 0.3333, 0.8333, 0.5137], ["C", 0.1667, 1.0, 0.5137], ["C", 0.3333, 0.3333, 0.5137], ["C", 0.5, 0.6667, 0.5137], ["C", 0.5, 0.1667, 0.5137], ["C", 0.6667, 0.5, 0.5137], ["C", 0.8333, 0.8333, 0.5137], ["C", 0.6667, 1.0, 0.5137], ["C", 0.8333, 0.3333, 0.5137], ["C", 0.0, 0.6667, 0.5137], ["C", 0.0, 0.1667, 0.5137], ["Si", 0.1667, 0.5, 0.4736], ["Si", 0.3333, 0.8333, 0.4736], ["Si", 0.1667, 1.0, 0.4736], ["Si", 0.3333, 0.3333, 0.4736], ["Si", 0.5, 0.6667, 0.4736], ["Si", 0.5, 0.1667, 0.4736], ["Si", 0.6667, 0.5, 0.4736], ["Si", 0.8333, 0.8333, 0.4736], ["Si", 0.6667, 1.0, 0.4736], ["Si", 0.8333, 0.3333, 0.4736], ["Si", 0.0, 0.6667, 0.4736], ["Si", 0.0, 0.1667, 0.4736], ["C", 0.1667, 0.6667, 0.4602], ["C", 0.3333, 0.0, 0.4602], ["C", 0.1667, 0.1667, 0.4602], ["C", 0.3333, 0.5, 0.4602], ["C", 0.5, 0.8333, 0.4602], ["C", 0.5, 0.3333, 0.4602], ["C", 0.6667, 0.6667, 0.4602], ["C", 0.8333, 0.0, 0.4602], ["C", 0.6667, 0.1667, 0.4602], ["C", 0.8333, 0.5, 0.4602], ["C", 0.0, 0.8333, 0.4602], ["C", 0.0, 0.3333, 0.4602], ["Si", 0.1667, 0.6667, 0.4203], ["Si", 0.3333, 0.0, 0.4203], ["Si", 0.1667, 0.1667, 0.4203], ["Si", 0.3333, 0.5, 0.4203], ["Si", 0.5, 0.8333, 0.4203], ["Si", 0.5, 0.3333, 0.4203], ["Si", 0.6667, 0.6667, 0.4203], ["Si", 0.8333, 0.0, 0.4203], ["Si", 0.6667, 0.1667, 0.4203], ["Si", 0.8333, 0.5, 0.4203], ["Si", 0.0, 0.8333, 0.4203], ["Si", 0.0, 0.3333, 0.4203], ["C", 1.0, 0.5, 0.4071], ["C", 0.1667, 0.8333, 0.4071], ["C", 0.0, 0.0, 0.4071], ["C", 0.1667, 0.3333, 0.4071], ["C", 0.3333, 0.6667, 0.4071], ["C", 0.3333, 0.1667, 0.4071], ["C", 0.5, 0.5, 0.4071], ["C", 0.6667, 0.8333, 0.4071], ["C", 0.5, 1.0, 0.4071], ["C", 0.6667, 0.3333, 0.4071], ["C", 0.8333, 0.6667, 0.4071], ["C", 0.8333, 0.1667, 0.4071], ["Si", 1.0, 0.5, 0.367], ["Si", 0.1667, 0.8333, 0.367], ["Si", 0.0, 0.0, 0.367], ["Si", 0.1667, 0.3333, 0.367], ["Si", 0.3333, 0.6667, 0.367], ["Si", 0.3333, 0.1667, 0.367], ["Si", 0.5, 0.5, 0.367], ["Si", 0.6667, 0.8333, 0.367], ["Si", 0.5, 1.0, 0.367], ["Si", 0.6667, 0.3333, 0.367], ["Si", 0.8333, 0.6667, 0.367], ["Si", 0.8333, 0.1667, 0.367], ["C", 0.1667, 0.6667, 0.3536], ["C", 0.3333, 0.0, 0.3536], ["C", 0.1667, 0.1667, 0.3536], ["C", 0.3333, 0.5, 0.3536], ["C", 0.5, 0.8333, 0.3536], ["C", 0.5, 0.3333, 0.3536], ["C", 0.6667, 0.6667, 0.3536], ["C", 0.8333, 0.0, 0.3536], ["C", 0.6667, 0.1667, 0.3536], ["C", 0.8333, 0.5, 0.3536], ["C", 0.0, 0.8333, 0.3536], ["C", 0.0, 0.3333, 0.3536], ["H", 0.1667, 0.6667, 0.331], ["H", 0.3333, 0.0, 0.331], ["H", 0.1667, 0.1667, 0.331], ["H", 0.3333, 0.5, 0.331], ["H", 0.5, 0.8333, 0.331], ["H", 0.5, 0.3333, 0.331], ["H", 0.6667, 0.6667, 0.331], ["H", 0.8333, 0.0, 0.331], ["H", 0.6667, 0.1667, 0.331], ["H", 0.8333, 0.5, 0.331], ["H", 0.0, 0.8333, 0.331], ["H", 0.0, 0.3333, 0.331], ["Si", 0.9999, 0.4946, 0.0019], ["Si", 0.1662, 0.8287, 0.9995], ["Si", 0.9986, 0.9973, 0.9986], ["Si", 0.1685, 0.3312, 0.9988], ["Si", 0.3322, 0.6629, 0.9998], ["Si", 0.3319, 0.1636, 0.9997], ["Si", 0.4988, 0.4998, 0.0007], ["Si", 0.6647, 0.8356, 0.0004], ["Si", 0.4992, 0.9999, 0.0007], ["Si", 0.6653, 0.3337, 0.9999], ["Si", 0.8279, 0.6644, 0.9989], ["Si", 0.8328, 0.1662, 0.9998], ["C", 0.1657, 0.664, 0.0132], ["C", 0.331, 0.9965, 0.0129], ["C", 0.1657, 0.1639, 0.0126], ["C", 0.3316, 0.498, 0.0134], ["C", 0.497, 0.8321, 0.0133], ["C", 0.4988, 0.3314, 0.0131], ["C", 0.6654, 0.6682, 0.0134], ["C", 0.8336, 0.0004, 0.0128], ["C", 0.6665, 0.1669, 0.013], ["C", 0.8331, 0.4993, 0.0128], ["C", 0.9996, 0.8305, 0.0119], ["C", 0.0002, 0.3292, 0.0134], ["Si", 0.1665, 0.6664, 0.0534], ["Si", 0.3324, 0.9991, 0.0532], ["Si", 0.1664, 0.1662, 0.0528], ["Si", 0.3327, 0.4995, 0.0532], ["Si", 0.4992, 0.8327, 0.0533], ["Si", 0.4996, 0.3327, 0.0531], ["Si", 0.6665, 0.6672, 0.0532], ["Si", 0.8337, 0.0004, 0.053], ["Si", 0.6669, 0.1668, 0.0532], ["Si", 0.8331, 0.5, 0.0531], ["Si", 0.0001, 0.8329, 0.0526], ["Si", 0.0001, 0.3319, 0.0533], ["C", 0.1667, 0.5, 0.0665], ["C", 0.3333, 0.8333, 0.0665], ["C", 0.1667, 1.0, 0.0665], ["C", 0.3333, 0.3333, 0.0665], ["C", 0.5, 0.6667, 0.0665], ["C", 0.5, 0.1667, 0.0665], ["C", 0.6667, 0.5, 0.0665], ["C", 0.8333, 0.8333, 0.0665], ["C", 0.6667, 1.0, 0.0665], ["C", 0.8333, 0.3333, 0.0665], ["C", 0.0, 0.6667, 0.0665], ["C", 0.0, 0.1667, 0.0665], ["Si", 0.1667, 0.5, 0.1066], ["Si", 0.3333, 0.8333, 0.1066], ["Si", 0.1667, 1.0, 0.1066], ["Si", 0.3333, 0.3333, 0.1066], ["Si", 0.5, 0.6667, 0.1066], ["Si", 0.5, 0.1667, 0.1066], ["Si", 0.6667, 0.5, 0.1066], ["Si", 0.8333, 0.8333, 0.1066], ["Si", 0.6667, 1.0, 0.1066], ["Si", 0.8333, 0.3333, 0.1066], ["Si", 0.0, 0.6667, 0.1066], ["Si", 0.0, 0.1667, 0.1066], ["C", 0.1667, 0.6667, 0.12], ["C", 0.3333, 0.0, 0.12], ["C", 0.1667, 0.1667, 0.12], ["C", 0.3333, 0.5, 0.12], ["C", 0.5, 0.8333, 0.12], ["C", 0.5, 0.3333, 0.12], ["C", 0.6667, 0.6667, 0.12], ["C", 0.8333, 0.0, 0.12], ["C", 0.6667, 0.1667, 0.12], ["C", 0.8333, 0.5, 0.12], ["C", 0.0, 0.8333, 0.12], ["C", 0.0, 0.3333, 0.12], ["Si", 0.1667, 0.6667, 0.1599], ["Si", 0.3333, 0.0, 0.1599], ["Si", 0.1667, 0.1667, 0.1599], ["Si", 0.3333, 0.5, 0.1599], ["Si", 0.5, 0.8333, 0.1599], ["Si", 0.5, 0.3333, 0.1599], ["Si", 0.6667, 0.6667, 0.1599], ["Si", 0.8333, 0.0, 0.1599], ["Si", 0.6667, 0.1667, 0.1599], ["Si", 0.8333, 0.5, 0.1599], ["Si", 0.0, 0.8333, 0.1599], ["Si", 0.0, 0.3333, 0.1599], ["C", 1.0, 0.5, 0.1731], ["C", 0.1667, 0.8333, 0.1731], ["C", 0.0, 0.0, 0.1731], ["C", 0.1667, 0.3333, 0.1731], ["C", 0.3333, 0.6667, 0.1731], ["C", 0.3333, 0.1667, 0.1731], ["C", 0.5, 0.5, 0.1731], ["C", 0.6667, 0.8333, 0.1731], ["C", 0.5, 1.0, 0.1731], ["C", 0.6667, 0.3333, 0.1731], ["C", 0.8333, 0.6667, 0.1731], ["C", 0.8333, 0.1667, 0.1731], ["Si", 1.0, 0.5, 0.2132], ["Si", 0.1667, 0.8333, 0.2132], ["Si", 0.0, 0.0, 0.2132], ["Si", 0.1667, 0.3333, 0.2132], ["Si", 0.3333, 0.6667, 0.2132], ["Si", 0.3333, 0.1667, 0.2132], ["Si", 0.5, 0.5, 0.2132], ["Si", 0.6667, 0.8333, 0.2132], ["Si", 0.5, 1.0, 0.2132], ["Si", 0.6667, 0.3333, 0.2132], ["Si", 0.8333, 0.6667, 0.2132], ["Si", 0.8333, 0.1667, 0.2132], ["C", 0.1667, 0.6667, 0.2266], ["C", 0.3333, 0.0, 0.2266], ["C", 0.1667, 0.1667, 0.2266], ["C", 0.3333, 0.5, 0.2266], ["C", 0.5, 0.8333, 0.2266], ["C", 0.5, 0.3333, 0.2266], ["C", 0.6667, 0.6667, 0.2266], ["C", 0.8333, 0.0, 0.2266], ["C", 0.6667, 0.1667, 0.2266], ["C", 0.8333, 0.5, 0.2266], ["C", 0.0, 0.8333, 0.2266], ["C", 0.0, 0.3333, 0.2266], ["H", 0.1667, 0.6667, 0.2492], ["H", 0.3333, 0.0, 0.2492], ["H", 0.1667, 0.1667, 0.2492], ["H", 0.3333, 0.5, 0.2492], ["H", 0.5, 0.8333, 0.2492], ["H", 0.5, 0.3333, 0.2492], ["H", 0.6667, 0.6667, 0.2492], ["H", 0.8333, 0.0, 0.2492], ["H", 0.6667, 0.1667, 0.2492], ["H", 0.8333, 0.5, 0.2492], ["H", 0.0, 0.8333, 0.2492], ["H", 0.0, 0.3333, 0.2492], ["O", 0.0545, 0.3724, 0.8627], ["O", 0.5752, 0.9332, 0.86], ["O", 0.1684, 0.663, 0.6644], ["Hf", 0.1604, 0.639, 0.9395], ["O", 0.6583, 0.9094, 0.7468], ["O", 0.0497, 0.2781, 0.7732], ["O", 0.6751, 0.3401, 0.9648], ["Hf", 0.3296, 0.8497, 0.6413], ["N", 0.4725, 0.3131, 0.6733], ["O", 0.6696, 0.8582, 0.9101], ["N", 0.4479, 0.1921, 0.9057], ["O", 0.5749, 0.5881, 0.7297], ["Hf", 0.1822, 0.4558, 0.7], ["O", 0.752, 0.1845, 0.9126], ["O", 0.1723, 0.8179, 0.9627], ["O", 0.8739, 0.0202, 0.6749], ["O", 0.846, 0.6665, 0.6155], ["N", 0.3414, 0.6771, 0.6167], ["O", 0.4815, 0.4955, 0.6164], ["Hf", 0.2696, 0.1232, 0.8821], ["O", 0.9928, 0.9911, 0.9641], ["Hf", 0.5389, 0.0976, 0.8762], ["Ca", 0.4152, 0.5329, 0.8131], ["O", 0.8333, 0.1687, 0.6155], ["O", 0.9711, 0.0283, 0.7435], ["Hf", 0.2988, 0.9801, 0.7604], ["Ca", 0.1857, 0.7854, 0.7042], ["O", 0.1918, 0.2582, 0.9009], ["O", 0.3175, 0.3362, 0.8468], ["Ca", 0.3669, 0.2019, 0.8161], ["Ca", 0.6546, 0.9888, 0.6993], ["O", 0.2371, 0.62, 0.9017], ["Hf", 0.656, 0.1989, 0.8015], ["O", 0.3186, 0.6579, 0.9651], ["Ca", 0.56, 0.1822, 0.6433], ["O", 0.8137, 0.6622, 0.9648], ["Hf", 0.5129, 0.6837, 0.6439], ["O", 0.609, 0.6433, 0.7828], ["Ca", 0.0174, 0.1635, 0.9363], ["O", 0.1397, 0.7835, 0.7551], ["O", 0.3165, 0.6142, 0.7281], ["Hf", 0.6075, 0.4672, 0.7644], ["Hf", 0.8439, 0.1163, 0.7603], ["O", 0.502, 0.0076, 0.9657], ["Hf", 0.7987, 0.3568, 0.7221], ["O", 0.171, 0.285, 0.718], ["Hf", 0.9725, 0.1631, 0.6424], ["O", 0.0243, 0.4881, 0.7196], ["O", 0.3491, 0.1837, 0.6156], ["Hf", 0.0464, 0.0631, 0.7011], ["O", 0.2566, 0.1001, 0.7291], ["O", 0.0067, 0.4807, 0.9666], ["O", 0.1987, 0.0678, 0.7839], ["Ca", 0.9211, 0.779, 0.7443], ["O", 0.1575, 0.3275, 0.6157], ["O", 0.7618, 0.2647, 0.7644], ["O", 0.1716, 0.3263, 0.9642], ["Hf", 0.3381, 0.3204, 0.6446], ["Ca", 0.1382, 0.5629, 0.7622], ["Ca", 0.0379, 0.5612, 0.8749], ["O", 0.4146, 0.9742, 0.7277], ["O", 0.3679, 0.6854, 0.786], ["Ca", 0.9846, 0.8118, 0.9368], ["O", 0.6439, 0.1926, 0.6919], ["O", 0.4962, 0.8369, 0.6646], ["O", 0.7719, 0.0922, 0.8031], ["O", 0.6, 0.3543, 0.7996], ["Hf", 0.3492, 0.0217, 0.9343], ["O", 0.3338, 0.1543, 0.965], ["Hf", 0.1868, 0.2178, 0.7588], ["O", 0.6857, 0.3511, 0.6146], ["Ca", 0.4197, 0.8515, 0.8234], ["O", 0.3446, 0.992, 0.6717], ["O", 0.6932, 0.2277, 0.845], ["O", 0.9911, 0.0162, 0.616], ["Hf", 0.6432, 0.9925, 0.9371], ["Ca", 0.8577, 0.5075, 0.6433], ["Hf", 0.1699, 0.5133, 0.6381], ["O", 0.6625, 0.6637, 0.6679], ["O", 0.4488, 0.5606, 0.9015], ["Ca", 0.8527, 0.1563, 0.849], ["O", 0.0136, 0.8651, 0.6991], ["Ca", 0.8752, 0.827, 0.6471], ["O", 0.5684, 0.3288, 0.7296], ["Hf", 0.2598, 0.4358, 0.8752], ["O", 0.1756, 0.837, 0.6151], ["N", 0.365, 0.0495, 0.8528], ["Hf", 0.8284, 0.3638, 0.9393], ["Hf", 0.5065, 0.7069, 0.7535], ["O", 0.8474, 0.1901, 0.7216], ["O", 0.79, 0.4954, 0.6907], ["O", 0.3718, 0.3702, 0.7756], ["Hf", 0.4712, 0.7635, 0.889], ["O", 0.0093, 0.4966, 0.613], ["N", 0.4546, 0.9242, 0.9122], ["Hf", 0.4411, 0.1486, 0.7028], ["O", 0.8111, 0.5399, 0.7519], ["O", 0.4548, 0.0385, 0.7919], ["Ca", 0.6342, 0.6682, 0.9381], ["O", 0.0232, 0.3489, 0.6657], ["O", 0.3655, 0.6407, 0.8515], ["Ca", 0.3663, 0.3441, 0.9364], ["O", 0.1512, 0.1667, 0.6643], ["N", 0.3265, 0.4988, 0.6649], ["O", 0.659, 0.852, 0.9658], ["N", 0.1718, 0.9606, 0.909], ["O", 0.4878, 0.9943, 0.6146], ["N", 0.9537, 0.5528, 0.9183], ["Hf", 0.6083, 0.4992, 0.6942], ["O", 0.67, 0.8196, 0.616], ["O", 0.4985, 0.5018, 0.9668], ["O", 0.8291, 0.172, 0.9637]]}, "definitions": "The barrier for holes is the channel's valence edge less the insulator's, and that for electrons is the insulator's conduction edge less the channel's. By our own rule, the glass's valence edge passes over one filled level for every 20 anions, which in oxides usually puts it 0.2 to 0.7 eV under the highest, and with nitrogen can put it further. Its conduction edge passes over up to as many empty levels that are spread over fewer than ten atoms.", "run_times": ["r²SCAN and HSE06 on the channel's crystal (8 atoms): 8 s on 16 vCPUs (Intel Xeon).", "melt, quench and vibrations of the glass with PET-MAD, 6 runs (101 atoms): 1,464 to 1,918 s each on 4 vCPUs (AMD EPYC).", "r²SCAN relaxation of the glass in the DFT code, 6 runs (101 atoms): 268 to 666 s each on 16 vCPUs (Intel Xeon).", "levels of the glass in the DFT code, once with HSE06 and twice with dielectric-dependent PBE0, 6 runs (101 atoms): 669 to 1,122 s each on 16 vCPUs (Intel Xeon).", "melt and quench of the insulator on the channel with PET-MAD, 10 runs (280 atoms): 559 to 4,342 s each on 16 vCPUs (AMD EPYC, Intel Xeon).", "r²SCAN relaxation of the stack in the DFT code, 10 runs (376 atoms): 267 to 807 s each on 16 vCPUs (Intel Xeon)."]}